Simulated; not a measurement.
{"formula": "C13H15F3N2OS", "space_group": "P2_1", "property": "spin–orbit splittings at the band edges", "method": {"name": "r²SCAN with spin–orbit coupling", "program": "dft", "known_error": "In our tests on 11 semiconductors with no atom heavier than tellurium, r²SCAN's split-off energies were typically 5% under the measured ones (in Carrier and Wei, arXiv:cond-mat/0403409), while its gaps are usually too narrow, and its spin splittings have had only one test against measurement (Sakano et al., arXiv:1205.3005)."}, "notes": ["The bands, and so the gap, were made self-consistent with spin–orbit coupling, with no atom moved.", "Coordinates of k are in the reciprocal axes of the conventional cell.", "The remaining notes are on the crystal's structure and ground state.", "In a crystal of molecules, the gap in r²SCAN+rVV10 was typically 35 to 45% narrower than by G₀W₀ in our tests."], "structure": {"cell": {"a": 9.133, "b": 7.669, "c": 10.153, "beta": 90.95}, "sites": [["C", "2a", 0.0081, 0, 0.2986], ["C", "2a", 0.1587, 0.9512, 0.2631], ["C", "2a", 0.1852, 0.768, 0.3262], ["C", "2a", 0.1914, 0.8934, 0.8247], ["C", "2a", 0.227, 0.215, 0.4041], ["C", "2a", 0.2695, 0.08, 0.3215], ["C", "2a", 0.2818, 0.0356, 0.891], ["C", "2a", 0.2966, 0.1938, 0.8011], ["C", "2a", 0.3316, 0.3296, 0.4552], ["C", "2a", 0.4169, 0.0589, 0.2916], ["C", "2a", 0.4315, 0.973, 0.9393], ["C", "2a", 0.4782, 0.3086, 0.425], ["C", "2a", 0.4791, 0.6721, 0.6562], ["H", "2a", 0.0758, 0.9296, 0.8193], ["H", "2a", 0.0999, 0.846, 0.0796], ["H", "2a", 0.1127, 0.2329, 0.4282], ["H", "2a", 0.2009, 0.7688, 0.8758], ["H", "2a", 0.1912, 0.2323, 0.7591], ["H", "2a", 0.2288, 0.8757, 0.7241], ["H", "2a", 0.2971, 0.4346, 0.5188], ["H", "2a", 0.3433, 0.306, 0.8534], ["H", "2a", 0.3691, 0.1604, 0.7203], ["H", "2a", 0.3649, 0.6526, 0.6789], ["H", "2a", 0.4215, 0.8586, 1.0022], ["H", "2a", 0.4503, 0.9542, 0.2275], ["H", "2a", 0.4409, 0.8985, 0.535], ["H", "2a", 0.4899, 0.0747, 0.9943], ["H", "2a", 0.4974, 0.9381, 0.8544], ["O", "2a", 0.0327, 0.1689, 0.9849], ["N", "2a", 0.1112, 0.5355, 0.6778], ["N", "2a", 0.1742, 0.9323, 0.1208], ["S", "2a", 0.1821, 0.1228, 0.0347], ["F", "2a", 0.0827, 0.6539, 0.2866], ["F", "2a", 0.1791, 0.7798, 0.4578], ["F", "2a", 0.3153, 0.703, 0.2948]], "relaxed_in": "r²SCAN+rVV10", "starting_structure": "a measured one from the Crystallography Open Database"}, "values": {"r²SCAN_gap_without_the_coupling_eV": 3.95, "r²SCAN_gap_with_the_coupling_eV": 3.95, "valence_top_at": "Γ", "conduction_bottom_at": "near k = (0.5, 0.17, −0.5)", "valence_spin_splitting_meV": 0, "valence_spin_splitting_coefficient_α_eV_Å": "under 0.05", "conduction_spin_splitting_meV": 0, "conduction_spin_splitting_coefficient_α_eV_Å": "under 0.05"}, "ground_state": {"method": "r²SCAN+rVV10", "program": "dft", "energy_above_hull_meV_per_atom": 291, "magnetic_order": "none"}, "notes_on_the_results": {"notes": ["Without the coupling, neither edge is a threefold level that lies clear of the other bands, so no split-off energy is given.", "Spins at the valence edge: the band's two branches lie within 1 meV of each other. Near Γ they have no splitting that is linear in k, or one with a coefficient under 0.05 eV Å.", "Spins at the conduction edge: the band's two branches lie within 1 meV of each other. Near the zone-boundary point k = (0.5, 0, −0.5) they have no splitting that is linear in k, or one with a coefficient under 0.05 eV Å.", "The remaining notes are on the crystal's structure and ground state.", "Its volume ends 7% smaller than in the measured structure from which it began. The calculation leaves out thermal and zero-point expansion."]}, "run_times": {"this_property": ["r²SCAN single point, 2 runs (70 atoms): 9 s (18 k-points) and 23 s (75 k-points) on 16 vCPUs (AMD EPYC).", "r²SCAN single point with band energies, 2 runs (70 atoms, 18 k-points): 23 s (bands at 36 k-points) and 51 s (bands at 59 k-points) on 16 vCPUs (AMD EPYC).", "r²SCAN+SOC single point with band energies (70 atoms, 18 k-points, with a search for the band edges over many further k-points): 2.3 min on 16 vCPUs (AMD EPYC).", "Together these used 65 vCPU-minutes."]}}